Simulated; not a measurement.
{"fragment": "SiCl4", "formula": "SiCl4", "covered_by": "iPr-amd*, 2 in the cell, or 1.3 a nm²", "abbreviations": {"iPr-amd": "N,N'-diisopropylacetamidinate, C8H17N2"}, "face": "CoSi(100)", "about": "Part of a network of reactions for the thermal atomic layer deposition of CoSi on itself. The slab was cut from the crystal at rev-vdW-DF2's lattice (a = 4.419 Å), and is 7.5 Å thick, with its lowest 50% of atoms held and Co and Si outermost. In rev-vdW-DF2 it had the lowest surface energy, by only 1 to 3%, of 29 endings of 6 low-index faces that aren't polar, each in its smallest cell, at chemical potentials midway between those of the film's equilibria with its two neighbouring solids. In rev-vdW-DF2's tests of this slab with Cl, CO and an adatom, a finer k-mesh than the energies' moved an energy of adsorption by up to 0.008 eV (0.5%), a wider cell (where the site was the same) by 0.005 eV (0.3%), and more held layers by 0.01 eV (0.7%), where the percentages are of those energies' mean size. The clean slab has no moment in rev-vdW-DF2, but r²SCAN+rVV10 has a magnetic state that is 20 meV an atom lower, which isn't used.", "method": "Plane-wave PAW DFT in our DFT code. rev-vdW-DF2 made the structures and vibrations, from starts that learned potentials proposed, and r²SCAN+rVV10, optB88-vdW and RPBE are single points on those structures. optB88-vdW is close kin to rev-vdW-DF2, so their agreement shows little. RPBE has no dispersion, so it binds large fragments too weakly, to the slab and to each other. A star marks what is adsorbed. Energies are electronic, with no zero-point energy unless they say so. PET-MAD ran with D3 dispersion. The slab is Co64Si64, with its lowest 64 atoms held, in a cell of 1.56 nm² by 27.5 Å, with a dipole correction. Its k-mesh is 2×2 shifted for structures and 2×2 shifted for energies, which are extrapolated from a Gaussian smearing of 0.2 eV. Each energy had a search for lower electronic states. rev-vdW-DF2's also tested for a magnet, and the other methods have spin only where it found one. In a bond or a structure the slab's atoms are marked (s) and the layer's (l), and z is from the slab's highest atom under the layer alone. Atoms count as bonded within 1.22 times the sum of their covalent radii plus 0.1 Å, and hollows of different stacking aren't told apart. Wavenumbers are with the slab held still, so by the reduced mass the stretch of a bond to one of its atoms is too low, by up to about half where that atom is much the lighter. The layer is held still too, so the stretch of a heavy atom's bond to one of its light atoms can be several times too low. The layer's copies are spectators, and whatever the equation names is added to them. Every structure has that same count, which stay whole on the slab but are arranged anew, and its energy is taken against the layer alone, as its own search arranged it, which needn't be the lowest way. What is added can squeeze the spectators into the rest of a small cell, which can cost more than on a wide face at this coverage. Only a metal atom that is added, bare or in a complex, may bond to spectators, and not if one of its ligands is their like. Any other bond to one counts as another species, and so as another step. Whether such a layer would form, or last at a process's temperature, isn't tested here.", "the_layer_alone_in_rev-vdW-DF2": {"copies_by_their_bonds": {"N to 1 Co; N to 1 Si": 2}}, "known_errors": ["Against 9 binding energies of H, O and small molecules on Ru, Rh and Ir, derived from measurements, the mean absolute error was 0.33 eV (29% of the mean size) in rev-vdW-DF2, 0.49 (43%) in r²SCAN+rVV10, 0.33 (29%) in optB88-vdW and 0.29 (25%) in RPBE. In rev-vdW-DF2, all of them were too strong. RPBE's error is mostly that of NH₃ and two alkanes, which it binds too weakly or not at all. In rev-vdW-DF2, 7 differences between them of over 0.2 eV (0.61 on average) were 25% off, and 100% had the right sign. So rev-vdW-DF2 missed our pass mark (0.2 eV and 25%, with differences under 50% off and 85% right in sign). Trends between faces are barely tested. No measured case had a halogen, a precursor or a large ligand, or was on Mo or a compound.", "That check is of clean faces. Among spectators only two values were checked, water's binding among O on Ru and CO's barrier to burning among O on Rh (with 0.44 of a layer, against the measured 0.5), and the mean absolute error was 0.18 eV (20% of the mean size) in rev-vdW-DF2, 0.33 (37%) in r²SCAN+rVV10, 0.18 (21%) in optB88-vdW and 0.27 (30%) in RPBE. These are too few for a pass.", "A lower arrangement may exist. A fragment that is no step's reactant has seldom had such a start.", "Of 161 random states and tops on covered faces, a search twice as long from another seed found one lower by over 0.1 eV for 29 (18%), by 1.12 eV at most, and only a higher one for 25. It found one for 1 of the 2 that had none.", "In 14 random cases with no spin in the narrower cells, VASP's r²SCAN+rVV10 gave the saddles' heights over their two ends within 0.008 eV of this program's on average (1.0% of their mean size), and 0.04 eV at worst."], "search": "The learned potential PET-MAD relaxed 56 starts, and then 32 changes to the lowest. The starts brought the free molecule down onto the layer or into a hole in it, or took its poses from the clean face, so a lower form may lie behind a barrier. Another learned potential relaxed the lowest again. DFT relaxed 4 of the proposed structures.", "reaction": "SiCl4(g) → SiCl4*", "its_energy_eV": {"covered": {"rev-vdW-DF2": -0.47, "r²SCAN+rVV10": -0.59, "optB88-vdW": -0.66, "RPBE": 1.22, "range": "1.88 eV, 256% of their mean size (0.19 eV without RPBE)", "signs": "differ, but only by RPBE's"}, "clean": {"rev-vdW-DF2": -0.63, "r²SCAN+rVV10": -0.74, "optB88-vdW": -0.71, "RPBE": 0.26}}, "rise_from_the_clean_face_eV": {"rev-vdW-DF2": 0.16, "r²SCAN+rVV10": 0.15, "optB88-vdW": 0.05, "RPBE": 0.97, "range": "0.92 eV, 277% of their mean size (0.11 eV without RPBE)", "signs": "agree"}, "in_rev-vdW-DF2": {"bonded": "Cl to 1 Co", "bonded_on_the_clean_face": "Cl to 1 Co", "bonds_to_the_slab_Å": {"Cl5–Co(s)": [2.41]}, "own_bonds_Å": {"Cl1–Si2": 2.03, "Si2–Cl3": 2.05, "Si2–Cl4": 2.03, "Si2–Cl5": 2.07}, "bader_charge_e": -0.07, "bader_charges_e": {"Cl1": -0.72, "Si2": 2.82, "Cl3": -0.72, "Cl4": -0.73, "Cl5": -0.72}, "work_function_eV": {"the_layer_alone": 3.44, "with_it": 3.41}, "wavenumbers_cm-1": "25 33 45 55 76 89 142 163 199 204 205 371 534 578 587", "to_the_nearest_spectators_Å": ["Cl5–H(l) 2.70", "Cl4–H(l) 2.78"], "structure_Å": "Cl1 0.00 0.00 3.08; Si2 1.90 -0.62 3.42; Cl3 2.43 -0.26 5.37; Cl4 2.05 -2.60 3.01; Cl5 3.24 0.44 2.24; Co(s) 2.81 0.34 -0.13; H(l) 1.58 2.53 2.69; H(l) 4.82 -2.45 3.19"}, "notes": ["Some of the clean face's values are from a cell of another width."], "run_times": ["a search for a fragment's layers with the learned potential PET-MAD (236 atoms): 4,004 s on 16 vCPUs (AMD EPYC).", "anneals by molecular dynamics, and relaxations with a learned potential, and not DFT (182 atoms): 47 s on one shared H100.", "relaxations with a learned potential, and not DFT, 2 runs (182 to 187 atoms): 3 s each on one shared H100.", "rev-vdW-DF2 relaxation of a slab in our DFT code, 8 runs (182 to 187 atoms): 325 to 525 s each on 16 vCPUs (AMD EPYC, Intel Xeon).", "rev-vdW-DF2 single point on a slab in our DFT code, with a search for lower electronic states, 5 runs (182 to 187 atoms): 48 to 3,150 s each on 16 vCPUs (AMD EPYC, Intel Xeon).", "a search for a fragment's poses with the learned potential PET-MAD (133 atoms): 698 s on 16 vCPUs (AMD EPYC).", "a search for a fragment's poses among spectators with the learned potential PET-MAD (187 atoms): 1,680 s on 16 vCPUs (Intel Xeon).", "r²SCAN+rVV10 single point on a slab in our DFT code, with a search for lower electronic states, 2 runs (182 to 187 atoms): 329 to 545 s each on 16 vCPUs (AMD EPYC).", "optB88-vdW single point on a slab in our DFT code, with a search for lower electronic states, 2 runs (182 to 187 atoms): 57 to 194 s each on 16 vCPUs (AMD EPYC, Intel Xeon).", "RPBE single point on a slab in our DFT code, with a search for lower electronic states, 2 runs (182 to 187 atoms): 107 to 114 s each on 16 vCPUs (Intel Xeon).", "rev-vdW-DF2 force constants of an adsorbate by finite differences in our DFT code (187 atoms): 1,487 s on 16 vCPUs (Intel Xeon)."]}